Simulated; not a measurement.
{"formula": "Rb4SeS", "space_group": "R-3m", "property": "band gap", "method": {"name": "HSE06, without phonons or spin–orbit coupling, but for the values that name the coupling", "program": "dft", "known_error": "In our tests on 150 semiconductors to which it gave 1 to 4 eV, HSE06 missed the measured gap by 0.3 eV on average, and was up to about 1 eV too narrow in ionic ones."}, "notes": ["Coordinates of k are in the reciprocal axes of the conventional cell."], "values": {"band_gap_eV": 2.8, "gap_type": "indirect", "valence_top_at": "zone-boundary point k = (0, 0.5, 1)", "conduction_bottom_at": "Γ", "least_direct_gap_eV": 2.97, "least_direct_gap_at": "Γ", "band_gap_with_spin_orbit_eV": 2.75}, "structure": {"cell": {"a": 5.545, "c": 27.178}, "sites": [["Rb", "6c", 0, 0, 0.1274], ["Rb", "6c", 0, 0, 0.3775], ["Se", "3a", 0, 0, 0], ["S", "3b", 0, 0, 0.5]], "relaxed_in": "r²SCAN+rVV10", "starting_structure": "a calculated one from the Alexandria database"}, "ground_state": {"method": "r²SCAN+rVV10", "program": "dft", "energy_above_hull_meV_per_atom": 4, "band_gap_eV": 2.17, "magnetic_order": "none"}, "notes_on_the_results": {"notes": ["The gap with spin–orbit coupling is HSE06's, less the 0.05 eV that the coupling takes from the gap in r²SCAN on this structure."]}, "run_times": {"this_property": ["HSE06 single point (6 atoms, 32 k-points): 13 s on 16 vCPUs (Intel Xeon).", "r²SCAN single point, 2 runs (6 atoms): 4 s (32 k-points) and 9 s (196 k-points) on 4 vCPUs (Intel Xeon).", "r²SCAN single point with band energies, 2 runs (6 atoms, 32 k-points): 5 s (bands at 9 k-points) and 7 s (bands at 36 k-points) on 4 vCPUs (Intel Xeon).", "r²SCAN+SOC single point with band energies (6 atoms, 32 k-points, with a search for the band edges over many further k-points): 5 s on 16 vCPUs (Intel Xeon).", "Together these used 6.5 vCPU-minutes.", "Of these, the runs added for a study of the band edges with spin–orbit coupling (methods run: r²SCAN, r²SCAN+SOC) used 3.0 vCPU-minutes.", "A calculation may also rest on runs that weren't added for it."]}}